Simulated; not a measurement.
{"formula": "YRuH5", "space_group": "Immm", "property": "electric field gradients and quadrupole couplings", "method": {"name": "r²SCAN", "program": "dft", "known_error": "In our tests on 74 crystals, 83 quadrupole couplings of various elements lay typically 10% from the measured ones, and within 25% four times in five, though small ones can be far off."}, "notes": ["The gradients are for atoms at rest. Vzz is the tensor's principal value of largest size. A coupling is the size of eQVzz/h, for the isotope's tabulated quadrupole moment Q (Stone, IAEA, INDC(NDS)-0833, 2021). A site's number counts its element's sites in the structure's order.", "Our tests had no ²H."], "caution": "The crystal's structure or ground state is in some doubt; see the notes after the results.", "values": {"sites": {"Y": {"Vzz_1e21_V_per_m2": 9.31, "asymmetry": 0.24}, "Ru": {"Vzz_1e21_V_per_m2": 26.0, "asymmetry": 0.24, "isotope": "101Ru", "quadrupole_coupling_size_MHz": 289, "highest_NQR_line_MHz": 85.7}, "H1": {"Vzz_1e21_V_per_m2": 1.56, "asymmetry": 0.32, "Vzz_axis": "along a (towards a neighbouring Ru)", "isotope": "2H", "quadrupole_coupling_size_MHz": 0.108, "highest_NQR_line_MHz": 0.09}, "H2": {"Vzz_1e21_V_per_m2": 0.9, "asymmetry": 0.0, "Vzz_axis": "towards a neighbouring Ru", "isotope": "2H", "quadrupole_coupling_size_MHz": 0.062, "highest_NQR_line_MHz": 0.046}}}, "structure": {"cell": {"a": 3.552, "b": 4.881, "c": 6.956}, "sites": [["Y", "2a", 0, 0, 0], ["Ru", "2c", 0.5, 0.5, 0], ["H", "2d", 0.5, 0, 0.5], ["H", "8l", 0, 0.2559, 0.3383]], "relaxed_in": "r²SCAN", "starting_structure": "a calculated one from the Alexandria database"}, "ground_state": {"method": "r²SCAN", "program": "dft", "energy_above_hull_meV_per_atom": 41, "magnetic_order": "none"}, "notes_on_the_results": {"notes": ["The remaining notes are on the crystal's structure and ground state.", "In r²SCAN, a gap as narrow as this crystal's is often half the real one, or less."]}, "run_times": {"this_property": ["r²SCAN single point with electric field gradients (7 atoms, 720 k-points): 5 s on 4 vCPUs (Intel Xeon)."]}}